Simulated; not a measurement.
{"formula": "Cs3Bi2I6Cl3", "space_group": "P-3m1", "property": "electric field gradients and quadrupole couplings", "method": {"name": "r²SCAN+rVV10", "program": "dft", "known_error": "In our tests on 74 crystals, 83 quadrupole couplings of various elements lay typically 10% from the measured ones, and within 25% four times in five, though small ones can be far off."}, "notes": ["The gradients are for atoms at rest. Vzz is the tensor's principal value of largest size. A coupling is the size of eQVzz/h, for the isotope's tabulated quadrupole moment Q (Stone, IAEA, INDC(NDS)-0833, 2021, and for Bi arXiv:2503.19488). A site's number counts its element's sites in the structure's order. The gradients are calculated with harder PAW data than usual, which can change the gradients at elements other than Bi by about a tenth.", "Spin–orbit coupling is left out, which can move the gradients at and beside Bi and I. In our tests it moved some heavy elements' by next to nothing, and Bi's in Bi₂Se₃ by over half.", "The remaining notes are on the crystal's structure and ground state.", "Without spin–orbit coupling, the gap in r²SCAN+rVV10 of a compound of Pb, Bi or Po can be far wider than the real one, as it is in PbTe and Bi₂Te₃.", "With spin–orbit coupling a gap in r²SCAN+rVV10 is usually too narrow, so it needn't be nearer the real one than the gap without."], "values": {"sites": {"Cs1": {"Vzz_1e21_V_per_m2": -3.69, "asymmetry": 0.0, "isotope": "133Cs", "quadrupole_coupling_size_MHz": 0.306, "highest_NQR_line_MHz": 0.066}, "Cs2": {"Vzz_1e21_V_per_m2": 1.71, "asymmetry": 0.0, "isotope": "133Cs", "quadrupole_coupling_size_MHz": 0.142, "highest_NQR_line_MHz": 0.03}, "Bi": {"Vzz_1e21_V_per_m2": -3.87, "asymmetry": 0.0, "Vzz_axis": "along c", "isotope": "209Bi", "quadrupole_coupling_size_MHz": 39.5, "highest_NQR_line_MHz": 6.58}, "I": {"Vzz_1e21_V_per_m2": 46.1, "asymmetry": 0.0, "isotope": "127I", "quadrupole_coupling_size_MHz": 767, "highest_NQR_line_MHz": 230}, "Cl": {"Vzz_1e21_V_per_m2": 10.7, "asymmetry": 0.03, "isotope": "35Cl", "quadrupole_coupling_size_MHz": 21.2, "highest_NQR_line_MHz": 10.6}}}, "structure": {"cell": {"a": 8.231, "c": 9.941}, "sites": [["Cs", "1a", 0, 0, 0], ["Cs", "2d", "1/3", "2/3", 0.3148], ["Bi", "2d", "1/3", "2/3", 0.8353], ["I", "6i", 0.163, 0.837, 0.67], ["Cl", "3e", 0.5, 0, 0]], "relaxed_in": "r²SCAN+rVV10", "starting_structure": "a calculated one, made by putting other elements into a structure from the Materials Project or the Crystallography Open Database and relaxing it with the learned potential PET-OMat"}, "ground_state": {"method": "r²SCAN+rVV10", "program": "dft", "energy_above_hull_meV_per_atom": 14, "magnetic_order": "none"}, "notes_on_the_results": {"notes": ["By Löwdin's projections, Bi's p orbital along the axis of Vzz holds 0.73 electrons, and the two across it 0.71 each on average. These counts move charge from anions to cations, so they compare only between sites with like neighbours, and to about 0.03 electron. In our tests an imbalance of under 0.2 electron followed the gradient poorly."]}, "run_times": {"this_property": ["r²SCAN+rVV10 single point with electric field gradients (14 atoms, 100 k-points, 800 eV cutoff): 65 s on 16 vCPUs (Intel Xeon).", "r²SCAN+rVV10 single point (14 atoms, 100 k-points): 20 s on 16 vCPUs (Intel Xeon).", "Together these used 23 vCPU-minutes."]}}